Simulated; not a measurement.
{"material": "amorphous Y₇₆Zr₁₇Si₇ oxide", "nominal_atomic_percent": {"O": 61.83, "Si": 2.67, "Y": 29.01, "Zr": 6.49}, "how_its_cells_were_made": "The learned potential PET-MAD-S 1.6 cooled 6 melts of about 99 atoms (starting temperature 3700 to 4200 K) at 82 to 270 K/ps, with its pressure corrected to DFT's, to 45% of their starting temperature, and then to 300 K in a few ps. VASP, in r²SCAN+rVV10 without spin, then relaxed each glass's atoms and volume at 0 K. Springs kept the hot anions from pairing. So fast a quench leaves more disorder than a real glass has, and the composition may really crystallise or unmix.", "cell": "Number 1 of 6. One cell's values scatter about the glass's.", "atoms_in_the_cell": {"O": 60, "Si": 3, "Y": 28, "Zr": 6}, "structure": {"method": "A learned potential's quench, last relaxed in r²SCAN+rVV10 by our DFT code.", "cubic_cell_side_angstrom": 10.941, "positions_angstrom": {"O": [[0.68, 5.07, 2.34], [8.65, 2.33, 10.05], [4.42, 4.19, 8.7], [3.84, 10.41, 10.66], [5.33, 5.27, 3.52], [7.52, 7.79, 2.97], [1.2, 9.15, 10.62], [9.16, 7.59, 6.55], [2.44, 2.9, 3.56], [7.46, 6.18, 8.96], [10.1, 10.54, 0.69], [6.19, 2.81, 4.86], [3.75, 1.9, 1.42], [4.53, 6.36, 10.63], [1.37, 4.69, 10.5], [0.84, 3.11, 8.08], [9.55, 7.74, 0.93], [8.93, 0.91, 2.63], [2.58, 10.22, 2.26], [3.27, 4.06, 5.79], [7.16, 2.95, 7.35], [5.03, 8.02, 1.81], [0.29, 0.81, 9.59], [9.78, 5.09, 9.88], [8.89, 4.07, 1.57], [7.06, 9.6, 1.18], [0.44, 2.12, 1.32], [2.34, 2.12, 10.2], [4.39, 0.9, 4.21], [3.32, 5.09, 1.93], [8.39, 9.8, 4.69], [8.39, 10.19, 9.59], [5.34, 7.83, 5.39], [6.22, 10.8, 7.15], [8.86, 2.72, 4.74], [9.87, 7.84, 9.28], [0.8, 8.08, 5.69], [9.25, 4.63, 6.78], [10.39, 7.59, 3.52], [1.92, 7.29, 1.64], [5.9, 5.24, 6.34], [9.53, 0.77, 6.89], [0.23, 10.35, 3.95], [2.45, 6.39, 4.06], [5.91, 9.82, 3.51], [0.57, 4.08, 5.01], [5.67, 8.49, 9.34], [3.55, 9.81, 7.71], [3.52, 6.51, 7.05], [0.61, 9.92, 7.81], [6.16, 0.93, 9.98], [6.37, 1.42, 2.21], [8.44, 5.72, 4.49], [2.74, 9.74, 5.1], [1.63, 1.89, 5.83], [4.1, 1.45, 8.17], [0.49, 6.1, 7.52], [5.71, 3.91, 0.71], [2.22, 7.08, 9.42], [7.24, 6.24, 0.81]], "Si": [[2.02, 3.33, 5.06], [2.06, 5.92, 2.53], [6.37, 8.74, 2.39]], "Y": [[8.01, 0.72, 0.57], [10.36, 2.73, 6.46], [10.84, 2.97, 10.07], [10.24, 9.74, 5.96], [2.19, 4.97, 8.46], [7.78, 8.07, 10.38], [5.02, 2.96, 6.89], [2.22, 0.6, 4.01], [1.92, 1.0, 8.11], [7.55, 7.78, 5.14], [7.41, 0.91, 4.15], [1.56, 0.28, 0.51], [2.14, 3.42, 1.18], [5.27, 6.32, 8.53], [7.79, 4.36, 10.6], [10.69, 6.23, 5.32], [10.01, 2.84, 2.83], [9.54, 9.52, 2.57], [2.0, 8.2, 7.47], [4.71, 10.94, 1.82], [8.99, 6.19, 2.32], [3.33, 8.23, 0.02], [4.94, 2.96, 3.05], [0.4, 6.78, 10.77], [1.58, 8.56, 3.67], [4.75, 10.02, 5.57], [4.53, 2.44, 10.2], [7.82, 1.05, 8.23]], "Zr": [[7.58, 4.17, 5.59], [4.37, 6.08, 5.22], [5.33, 5.8, 1.39], [9.43, 6.18, 8.15], [10.45, 9.87, 9.65], [5.07, 10.37, 8.89]]}}, "density": {"method": "The volume that VASP's r²SCAN+rVV10 gave after the learned potential's quench.", "known_error": "It was 4% from the measured density (root mean square) in 45 oxide glasses and dense films.", "g_per_cm3": 5.17}, "thermal_conductivity": {"method": "Calculated by the harmonic theory of Allen and Feldman, in r²SCAN+rVV10 without spin, by our plane-wave PAW DFT code. That relaxed the cell's atoms again at its volume, to 0.003 eV/Å, and found its force constants by perturbation theory, at 500 eV and Γ. They were interpolated to 4×4×4 wavevectors, with the long-ranged forces of the Born charges. A mode's diffusivity sums its couplings to the others by the heat flux, and we gave that sum's delta function a Gaussian's standard deviation of 1.1 meV, which is four spacings of the lower half of the modes. The modes have Bose–Einstein statistics, and the structure is frozen at every temperature. Anharmonicity, the long free paths of sound waves, any electrons' heat and a film's interfaces are left out.", "known_error": "It usually reads low, and it failed its check on films. For about 55 bulk oxide glasses at room temperature, it gave a median 0.8 of the measured value, and 0.65 to 1.1 for eight in ten. About a quarter of those were measured as diffusivities, which we multiplied by our own heat capacities. For 19 oxide and nitride films the median was 0.8 too, but that range was 0.5 to 1.6, and it predicted the changes between one laboratory's films no better than assuming none. In–Zn and In–Ga–Zn oxides read 0.45 to 0.75, and no oxide of Hf or Zr could be checked. Other temperatures are nearly unchecked, and the cold values can be much lower still, as Si₃N₄'s was at 100 K.", "cautions": ["Some of these results are doubtful; see the notes after them."], "at_300_k_w_per_m_k": 0.95, "along_x_y_and_z_at_300_k_w_per_m_k": [0.938, 0.968, 0.943], "by_temperature_w_per_m_k": {"100 K": 0.506, "150 K": 0.695, "200 K": 0.817, "250 K": 0.897, "300 K": 0.95, "400 K": 1.01, "500 K": 1.04, "600 K": 1.06}, "notes_on_the_results": {"cautions": ["In this cell, the Bragg reflections are near or over our limit for a glass, so there may be some crystalline order."]}}, "dielectric_response": {"method": "Perturbation theory in r²SCAN+rVV10 by our DFT code, on a shifted 2×2×2 mesh, with the ions' part from the harmonic modes at Γ. One soft mode can dominate that part in a cell.", "known_error": "These weren't themselves checked against measurements. In 356 oxide cells both constants were a median 2% above those of a method in VASP, whose static constant erred by about 25% against measured oxides. That one was 1.6 to 1.8 times too high for five of nine films with much La or Zr, and only 0.4 to 0.6 of the four highest measured constants, those of Nb₂O₅, SrTa₂O₆, LaLuO₃ and a bismuth borate.", "electronic_dielectric_constant": 4.03, "static_dielectric_constant": 18.9, "mean_born_charges_e": {"O": -2.42, "Si": 3.23, "Y": 3.76, "Zr": 5.08}}, "notes_on_the_results": {"remarks": ["3 of the 6 melts showed Bragg peaks at first, and ended amorphous only when cooled again, faster."]}, "run_times": ["r²SCAN+rVV10 relaxation, perturbation theory with a field and Allen–Feldman sums in our DFT code (97 atoms): 483 s on 16 vCPUs (AMD EPYC)."]}